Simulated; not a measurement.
{"formula": "SrTiO3", "space_group": "Imma", "property": "surface energy and band edges", "of": {"face": "(1 0 1)", "terminations": ["Sr2O2, with O at 1.87 Å beneath it as cut", "O, with Ti2O2 at 0.09 Å beneath it as cut"]}, "method": {"name": "r²SCAN on a slab, with HSE06 for the band edges that are marked so", "program": "dft", "known_error": "In our tests on ten faces, ionisation energies were on average 0.4 eV off in HSE06 and 0.8 in r²SCAN, and up to 1.1 and 1.7 too low (MgO), and seven faces' affinities 0.3 and 0.4 eV off on average, and up to 0.9 and 1.2; the surface energy is untested."}, "notes": ["The band edges are the crystal's own, and leave out the face's states in the gap, which either side may hold.", "The cut breaks 26.2 Sr–O (2.64 to 2.89 Å) and 6.6 Ti–O (1.96 Å) bonds per nm², for the two new faces together.", "The slab's two sides differ, so its energy and stress are their means, and any pair of numbers is in the order of the terminations.", "The slab is bare and stoichiometric. A learned potential (PET-OMat) chose its cut and starting positions, from which r²SCAN relaxed it, with its middle held. A reconstruction may have been missed.", "The remaining notes are on the crystal's structure and ground state.", "The gap in r²SCAN is typically 20 to 30% too narrow, by our tests."], "values": {"mean_surface_energy_J_per_m2": 1.25, "ionisation_energy_eV": [3.77, 6.58], "electron_affinity_eV": [1.46, 4.28], "ionisation_energy_hse06_eV": [4.45, 7.21], "electron_affinity_hse06_eV": [1.06, 3.83], "filled_surface_states_above_valence_top_eV": 1.04, "empty_surface_states_below_conduction_bottom_eV": 0.19, "mean_tensile_surface_stress_averaged_over_directions_N_per_m": 1.7, "outer_atoms_move_out_from_slab_middle_A": [{"Sr": -0.2, "O": 0.01}, {"O": -0.06}]}, "measured": ["Measured on SrTiO3 (Pm-3m): electron affinity 3.9 eV.", "Measured on SrTiO3 (perovskite, Pm-3m): electron affinity 4.1 eV.", "Measured on SrTiO3 (perovskite, Pm-3m): electron affinity 4.1 eV (single crystal).", "Measured on SrTiO3 (cubic perovskite, Pm-3m): ionisation energy 7.5 eV ((001) face, photoelectron spectroscopy)."], "structure": {"cell": {"a": 5.522, "b": 7.805, "c": 5.53}, "sites": [["Sr", "4e", 0, 0.25, 0.5003], ["Ti", "4a", 0, 0, 0], ["O", "4e", 0, 0.25, 0.0228], ["O", "8g", 0.25, 0.5115, 0.25]], "relaxed_in": "r²SCAN", "starting_structure": "a calculated one from the Open Quantum Materials Database", "slab": {"atoms": 50, "thickness_A": 19.5, "surface_cell": {"a": 5.52, "b": 5.52, "gamma": 90.1}}}, "ground_state": {"method": "r²SCAN", "program": "dft", "energy_above_hull_meV_per_atom": 0, "magnetic_order": "none"}, "notes_on_the_results": {"notes": ["The remaining notes are on the crystal's structure and ground state.", "The crystal's relaxation began in space group Pnma with 20 atoms in the primitive cell, and ended within 0.03 Å of the higher symmetry of space group Imma."]}, "run_times": {"this_property": ["The learned potential PET-OMat, first guess at the structure, which DFT may not use (10 atoms): 10 s on 4 vCPUs (AMD EPYC).", "The learned potential PET-OMat, screening and relaxations of candidate slabs, 4 runs (at most 128 atoms): from 66 s (1 face) to 11 min (12 faces) on 16 vCPUs (AMD EPYC), summing to 15 min.", "r²SCAN relaxation in a fixed cell, 8 runs (cell with vacuum): from 23 s (50 atoms, 9 k-points, 7 steps) to 3.9 min (100 atoms, 6 k-points, 15 steps) on 16 vCPUs, summing to 8.8 min.", "r²SCAN single point, 12 runs (cell with vacuum): from 21 s (30 atoms, 16 k-points) to 2.2 min (100 atoms, 12 k-points) on 16 vCPUs (Intel Xeon), summing to 10 min.", "r²SCAN single point, 7 runs: from 4 s (10 atoms, 108 k-points) to 60 s (30 atoms, 9 k-points, cell with vacuum) on 4 vCPUs, summing to 3.1 min.", "r²SCAN single point with band energies, 4 runs (cell with vacuum): from 67 s (50 atoms, 16 k-points, bands at 24 k-points) to 4.7 min (100 atoms, 12 k-points, bands at 22 k-points) on 16 vCPUs (Intel Xeon), summing to 9.9 min.", "r²SCAN single point with band energies (10 atoms, 4×4×4 k-mesh, bands at 1 k-point): 7 s on 4 vCPUs (Intel Xeon).", "HSE06 single point with band energies (10 atoms, 4×4×4 k-mesh, bands at 4 k-points): 13 s on 16 vCPUs (AMD EPYC).", "HSE06 single point, 4 runs (cell with vacuum): from 41 s (30 atoms, 9 k-points) to 2.9 min (60 atoms, 6 k-points) on 16 vCPUs (Intel Xeon), summing to 6.7 min.", "Together these used 14 vCPU-hours.", "These runs were for 4 cuts of its faces together."]}}